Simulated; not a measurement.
{"formula": "AgV(SO4)2", "space_group": "C2/m", "property": "magnetic ground state among collinear orders", "method": {"name": "r²SCAN+U (U = 1 eV on V)", "program": "dft", "known_error": "On oxides and halides with a U in our tests, it told rightly whether a magnet has a net moment or is an antiferromagnet in 158 of 184, missed measured ordered moments by 0.3 μB on average, and gave an order to 10 of 11 that really have none. Its competing phases and elements may have used any of our builds. Put on one zero, their energies agreed within 0.13 meV per atom in nine of ten, but about one magnetic run in fifty ended in another state."}, "notes": ["The moments are spins alone, and a site's is that within a sphere whose radius is about 0.4 of its atom's shortest bond.", "In our tests on oxides, the gap in r²SCAN with a U missed measured ones by 0.5 eV on average, and was about as often too wide as too narrow."], "caution": "Some of these results are doubtful; see the notes after them.", "values": {"magnetic_order": "ferromagnetic", "kind_of_order_is_decided_in_this_method": false, "net_moment_μB_per_formula_unit": 2.0, "magnetisation_T": 0.15, "site_moments_μB": {"V": 1.58}, "list_of_orders": [{"order": "spins opposed in half of the V–V pairs at 4.83 Å and none at 7.29 Å", "energy_meV_per_magnetic_atom": -0.3}, {"order": "spins opposed in half of the V–V pairs at 4.83 Å and all at 7.29 Å", "energy_meV_per_magnetic_atom": -0.2}, {"order": "parallel spins", "energy_meV_per_magnetic_atom": 0}, {"order": "spins opposed in none of the V–V pairs at 4.83 Å and all at 7.29 Å", "energy_meV_per_magnetic_atom": 0.0}, {"order": "spins opposed in all of the V–V pairs at 4.83 Å and all at 7.29 Å", "energy_meV_per_magnetic_atom": 0.3}]}, "structure": {"cell": {"a": 8.147, "b": 5.187, "c": 7.293, "beta": 88.98}, "sites": [["Ag", "2a", 0, 0, 0], ["V", "2c", 0, 0, 0.5], ["S", "4i", 0.3545, 0, 0.7153], ["O", "4i", 0.239, 0, 0.5628], ["O", "4i", 0.2786, 0, 0.8957], ["O", "8j", 0.0362, 0.2677, 0.3047]], "relaxed_in": "r²SCAN+U (U = 1 eV on V)", "starting_structure": "a calculated one from the Materials Project"}, "ground_state": {"method": "r²SCAN+U", "program": "dft", "energy_above_hull_meV_per_atom": 0}, "notes_on_the_results": {"notes": ["By their coarse meshes of k-points, the list's energies can be several meV off.", "The lowest orders that were compared lie within 1 meV per magnetic atom of each other, so in this method the crystal would order only below about 10 K, if at all, unless other pairs of spins couple more strongly.", "The magnetic order is undecided, since the lowest states are too close to rank with confidence. One of them has opposed spins and no net moment, and the values are for another.", "No state is clearly lower than this one, of those found from seven collinear starts. The list's distances and energies, per V, are from rougher runs with fewer k-points, on the structure relaxed from parallel spins. With the full k-points, and relaxed only where that promised a gain, the best other state lies 0.3 meV per V lower. That is so slight that parallel spins are shown by convention. The gap depends on the order: in r²SCAN+U and on the same k-points, another state, with opposed spins and no net moment, has a gap that is 0.38 eV wider. The list leaves out further states, from +0.3 up.", "The electrons with a U may settle in several states, and this is the lowest that a search found in this cell."]}}